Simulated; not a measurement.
{"formula": "YbB6", "space_group": "Pm-3m", "property": "relaxed structure and ground state", "method": {"name": "rev-vdW-DF2", "program": "VASP 6.6.1", "in_general": "The crystal is relaxed with density functional theory in VASP, a plane-wave PAW code, using rev-vdW-DF2, a nonlocal van der Waals functional, with spin. DFT starts from a learned potential's guess (PET-MAD or PET-OMat) where that lies near the starting structure, and from the starting structure too where the guess goes far. A few collinear magnetic orders are tried wherever a moment survives, and the relaxation keeps the starting symmetry unless such an order lowers it. All this is at 0 K, for perfectly ordered crystals, without zero-point energy, spin–orbit coupling or a Hubbard U. VASP gives the energies, forces and stresses, and our own optimiser moves the atoms and the cell, with the stress corrected for the finite cutoff."}, "notes": ["Yb's 4f electrons are in the valence. Functionals often place such levels poorly, and we haven't tested rev-vdW-DF2 on them."], "structure": {"cell": {"a": 4.109}, "sites": [["Yb", "1a", 0, 0, 0], ["B", "6f", 0.1999, 0.5, 0.5]], "relaxed_in": "rev-vdW-DF2", "starting_structure": "a calculated one from the Materials Project", "before_relaxation": {"space_group": "Pm-3m", "cell": {"a": 4.128}, "sites": [["Yb", "1a", 0, 0, 0], ["B", "6f", 0.2014, 0.5, 0.5]]}}, "values": {"volume_Å3_per_atom": 9.91, "density_g_per_cm3": 5.69, "formation_energy_eV_per_atom": -0.407, "band_gap_eV": 0.0, "magnetic_order": "none"}, "notes_on_the_results": {"notes": ["Relaxed YbB₆: space group Pm-3m, 7 atoms in the primitive cell, 9.91 Å³ per atom, 5.69 g/cm³", "Neighbours: Yb has 24 B at 3.02 Å. B has 5 B (1 at 1.64 and 4 at 1.74 Å) and 4 Yb at 3.02 Å.", "Formation energy: −0.407 eV per atom, from fcc Yb (space group Fm-3m) and α-rhombohedral B (space group R-3m).", "Magnetism: no moments survive from a start with parallel spins.", "Band gap (rev-vdW-DF2): none, as the valence and conduction bands overlap, by at least 0.04 eV. The density of states at the Fermi level, averaged over about 0.1 eV, is 0.24 per eV per atom."]}, "run_times": {"this_calculation": ["VASP, rev-vdW-DF2 single point, 3 runs (7 atoms): from 23 s (54 k-points, spin-polarised, light settings) to 33 s (432 k-points) on 16 vCPUs (Intel Xeon), summing to 85 s.", "The learned potential PET-OMat, finite-difference Hessian to precondition DFT's relaxation (7 atoms): 13 s on 4 vCPUs (Intel Xeon).", "VASP, rev-vdW-DF2 relaxation (7 atoms, 256 k-points, 3 steps): 55 s on 16 vCPUs (AMD EPYC).", "VASP, rev-vdW-DF2 single point with band energies (7 atoms, 686 k-points, bands at 324 k-points): 71 s on 16 vCPUs (AMD EPYC).", "Together these used 57 vCPU-minutes."]}}